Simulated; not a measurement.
{"material": "amorphous Nb₀.₆Ti₀.₄O₂.₃ on 4H-SiC", "family": "amorphous insulators on GaN and silicon carbide", "design": {"channel": "4H-SiC", "host": "Nb", "guest": "Ti", "share": 0.4, "nitrogen": 0}, "what": "one cell of amorphous Nb₀.₆Ti₀.₄O₂.₃", "formula": "Nb18Ti12O69", "method": "Quenched from the melt with the learned potential PET-MAD, which also gave the vibrations, and relaxed with its cell in r²SCAN (our DFT code). The gap with vibrations is from one snapshot, so its difference from the gap at rest is noisy. A gap is at Γ. It passes over one filled level for every 20 anions, and up to as many empty ones that are spread over fewer than ten atoms. The optical permittivity is from r²SCAN in VASP.", "check_against_measurements": {"summary": "Barriers for holes were compared with 18 photoemission values from three groups, mostly of simple oxides on GaN. A change of insulator within one group's values was 0.63 eV off, against 1.03 eV for predicting no change, but among the metal oxides alone it was hardly better than predicting no change. Barriers for electrons failed the same check (1.6 eV off, no better than no change), and oxynitrides, the interface's own dipole and the other properties are unchecked.", "properties": {"barrier for holes": {"bar": "missed, with an error in a change of 0.63 eV, where 0.5 was allowed and predicting no change gives 1.03", "least_change_taken_as_resolved": "0.65 eV"}}, "failed": {"barrier for electrons": "an error in a change of 1.63 eV, against a bar of 0.50 and 1.60 for predicting no change"}}, "known_limit": "Against 12 measured cases on GaN and SiC, ten of this method's conduction edges were within about 0.8 eV, as often high as low. MgO's was about 3 eV too low, and that of an oxide of Al and Ti 1.5 eV too high. So a change in the barrier for electrons between insulators was no better than predicting none.", "caveats": ["By our own rule, a cell is partly crystallised if its cations' strongest Bragg peak is over half a perfect crystal's. Glassy ones have 0.15 to 0.4 of it, and some lie between.", "The hybrid's gaps of these glasses can miss those of real films by about 2 eV either way. Silica's is 9.9 eV against a measured 8.9 (Afanas'ev and Stesmans, 2000), and MgO's barriers on GaN are 2.3 eV for holes and 0.1 for electrons, against a measured 1.2 and 2.8 (Supardan and colleagues, 2019)."], "quench_ps": 14.7, "partly_crystallised": false, "density_g_cm3": 3.802, "optical_permittivity_zz": 4.334, "gap_ev": {"r2scan": 3.156, "hse06": 4.24, "dielectric_dependent_pbe0": 4.829, "dielectric_dependent_pbe0_with_vibrations": 4.664}, "cations": {"Nb": {"anions_around": 5.667, "median_bond_angstrom": 1.949}, "Ti": {"anions_around": 5.333, "median_bond_angstrom": 1.88}}, "largest_force_left_ev_angstrom": 0.068, "structure_from_learned_potential": {"lattice_angstrom": [[11.547, 0.0, 0.0], [0.0, 11.547, 0.0], [0.0, 0.0, 11.547]], "sites_fractional": [["O", 0.9015, 0.4002, 0.2801], ["O", 0.4082, 0.5999, 0.9986], ["O", 0.8706, 0.2938, 0.0433], ["Nb", 0.1871, 0.0742, 0.118], ["Nb", 0.6354, 0.6456, 0.4858], ["O", 0.3166, 0.8379, 0.3785], ["Ti", 0.7834, 0.0273, 0.7376], ["Nb", 0.267, 0.6158, 0.0769], ["O", 0.198, 0.6829, 0.5374], ["O", 0.5242, 0.9447, 0.6121], ["Ti", 0.2815, 0.3089, 0.059], ["O", 0.0411, 0.0397, 0.2025], ["O", 0.3673, 0.5203, 0.7766], ["Nb", 0.9331, 0.1646, 0.9454], ["O", 0.679, 0.7452, 0.0513], ["O", 0.7715, 0.5579, 0.4325], ["O", 0.6089, 0.1242, 0.71], ["O", 0.046, 0.5093, 0.8856], ["O", 0.2706, 0.2661, 0.6844], ["O", 0.7634, 0.0503, 0.5688], ["Nb", 0.2794, 0.1098, 0.6224], ["Ti", 0.0709, 0.5949, 0.578], ["O", 0.1432, 0.8848, 0.7921], ["O", 0.2761, 0.9325, 0.5916], ["O", 0.2301, 0.2487, 0.203], ["O", 0.4827, 0.1499, 0.2404], ["O", 0.5047, 0.3126, 0.8346], ["O", 0.3364, 0.1371, 0.4728], ["Nb", 0.5014, 0.3641, 0.4596], ["O", 0.4664, 0.896, 0.2002], ["Ti", 0.5781, 0.3649, 0.0989], ["O", 0.4461, 0.8416, 0.859], ["Nb", 0.61, 0.0698, 0.5378], ["O", 0.9909, 0.771, 0.9201], ["Nb", 0.7032, 0.6176, 0.952], ["Ti", 0.7272, 0.7847, 0.1953], ["Ti", 0.3797, 0.3667, 0.753], ["O", 0.6075, 0.7371, 0.2918], ["O", 0.3815, 0.3328, 0.3632], ["Nb", 0.1135, 0.3882, 0.8052], ["O", 0.6494, 0.482, 0.02], ["O", 0.2139, 0.4707, 0.0872], ["Ti", 0.3409, 0.1783, 0.3067], ["Ti", 0.9479, 0.6335, 0.8521], ["Nb", 0.9157, 0.5526, 0.3576], ["Ti", 0.894, 0.9969, 0.2039], ["O", 0.6808, 0.9304, 0.7976], ["O", 0.8979, 0.8415, 0.1461], ["O", 0.3837, 0.7276, 0.6825], ["O", 0.9402, 0.0466, 0.8073], ["O", 0.5307, 0.0619, 0.9191], ["O", 0.8305, 0.1512, 0.2564], ["O", 0.7951, 0.61, 0.8179], ["O", 0.7357, 0.7827, 0.5055], ["O", 0.9575, 0.6981, 0.4649], ["O", 0.0242, 0.6059, 0.2428], ["Ti", 0.9598, 0.6933, 0.1269], ["Nb", 0.4357, 0.7671, 0.2981], ["O", 0.6644, 0.3512, 0.2298], ["O", 0.2525, 0.3534, 0.8901], ["Ti", 0.5643, 0.0113, 0.2401], ["O", 0.876, 0.0556, 0.0441], ["O", 0.0138, 0.4906, 0.4708], ["O", 0.1857, 0.9398, 0.0279], ["O", 0.5936, 0.2252, 0.4812], ["O", 0.4702, 0.7216, 0.4638], ["O", 0.8776, 0.9038, 0.6683], ["O", 0.9972, 0.6563, 0.702], ["O", 0.2993, 0.1571, 0.0209], ["O", 0.8804, 0.9263, 0.3623], ["O", 0.1163, 0.0976, 0.646], ["O", 0.2742, 0.0422, 0.2507], ["O", 0.4494, 0.3833, 0.6086], ["O", 0.0018, 0.2785, 0.8147], ["O", 0.5814, 0.996, 0.3941], ["O", 0.2528, 0.7043, 0.9103], ["O", 0.6376, 0.2398, 0.0295], ["Nb", 0.8889, 0.8424, 0.4964], ["Nb", 0.6078, 0.1913, 0.8723], ["O", 0.8236, 0.6655, 0.2376], ["O", 0.0761, 0.1728, 0.0151], ["O", 0.5736, 0.6496, 0.8556], ["O", 0.6169, 0.6014, 0.6252], ["Nb", 0.4127, 0.6658, 0.8366], ["O", 0.7711, 0.1677, 0.8463], ["Nb", 0.5105, 0.9601, 0.7801], ["Nb", 0.043, 0.9584, 0.6931], ["O", 0.3798, 0.0655, 0.7419], ["Nb", 0.8173, 0.2948, 0.1963], ["O", 0.048, 0.8919, 0.5473], ["O", 0.8736, 0.6102, 0.019], ["O", 0.4235, 0.3596, 0.0952], ["O", 0.5549, 0.5034, 0.4099], ["Nb", 0.3201, 0.7878, 0.5436], ["O", 0.7061, 0.9535, 0.1946], ["O", 0.3488, 0.6567, 0.2176], ["O", 0.1297, 0.4693, 0.6664], ["Ti", 0.1419, 0.8157, 0.9403], ["O", 0.1285, 0.7166, 0.0845]]}, "structure_after_r2scan": {"lattice_angstrom": [[11.662, 0.047, -0.046], [0.047, 11.602, 0.027], [-0.046, 0.027, 10.817]], "sites_fractional": [["O", 0.8609, 0.4047, 0.2677], ["O", 0.4035, 0.5757, 0.008], ["O", 0.8644, 0.2973, 0.0226], ["Nb", 0.1832, 0.0761, 0.1194], ["Nb", 0.6236, 0.646, 0.492], ["O", 0.3303, 0.8702, 0.3858], ["Ti", 0.7945, 0.0105, 0.7286], ["Nb", 0.2714, 0.6215, 0.0993], ["O", 0.1986, 0.6931, 0.5112], ["O", 0.4856, 0.9465, 0.6349], ["Ti", 0.2717, 0.3171, 0.0812], ["O", 0.0335, 0.0444, 0.1999], ["O", 0.394, 0.4914, 0.7665], ["Nb", 0.941, 0.1826, 0.9214], ["O", 0.6904, 0.7501, 0.0541], ["O", 0.7628, 0.557, 0.4424], ["O", 0.5389, 0.154, 0.7233], ["O", 0.0476, 0.5145, 0.8885], ["O", 0.3267, 0.2585, 0.6933], ["O", 0.7239, 0.0343, 0.582], ["Nb", 0.3086, 0.096, 0.654], ["Ti", 0.0795, 0.5969, 0.5661], ["O", 0.1185, 0.869, 0.7838], ["O", 0.2461, 0.9329, 0.6051], ["O", 0.2248, 0.2456, 0.2276], ["O", 0.4734, 0.1382, 0.2282], ["O", 0.544, 0.3258, 0.8808], ["O", 0.3849, 0.112, 0.4925], ["Nb", 0.539, 0.3598, 0.4076], ["O", 0.4676, 0.9047, 0.156], ["Ti", 0.5657, 0.3609, 0.07], ["O", 0.4646, 0.8149, 0.8833], ["Nb", 0.5698, 0.0568, 0.5125], ["O", 0.995, 0.7586, 0.9382], ["Nb", 0.7119, 0.6172, 0.9652], ["Ti", 0.7375, 0.8064, 0.2115], ["Ti", 0.4506, 0.3484, 0.7267], ["O", 0.6145, 0.7526, 0.2995], ["O", 0.3948, 0.3225, 0.3704], ["Nb", 0.1205, 0.4002, 0.8025], ["O", 0.6682, 0.4771, 0.0463], ["O", 0.2194, 0.4799, 0.1302], ["Ti", 0.3476, 0.1646, 0.3182], ["Ti", 0.9451, 0.6351, 0.8496], ["Nb", 0.9, 0.546, 0.353], ["Ti", 0.8886, 0.0052, 0.1759], ["O", 0.669, 0.9608, 0.8114], ["O", 0.8999, 0.8498, 0.1334], ["O", 0.3631, 0.7226, 0.6966], ["O", 0.9534, 0.0681, 0.7722], ["O", 0.5335, 0.0553, 0.9624], ["O", 0.8247, 0.1569, 0.2457], ["O", 0.7926, 0.6265, 0.8132], ["O", 0.7317, 0.7742, 0.5293], ["O", 0.9554, 0.7021, 0.4598], ["O", 0.0172, 0.5909, 0.2361], ["Ti", 0.9636, 0.6969, 0.125], ["Nb", 0.4514, 0.8068, 0.3006], ["O", 0.6284, 0.342, 0.2401], ["O", 0.2329, 0.36, 0.9151], ["Ti", 0.555, 0.0285, 0.1388], ["O", 0.8774, 0.0584, 0.0138], ["O", 0.0036, 0.4895, 0.4729], ["O", 0.1878, 0.943, 0.0211], ["O", 0.6034, 0.1999, 0.4464], ["O", 0.4686, 0.7361, 0.474], ["O", 0.888, 0.8902, 0.6755], ["O", 0.0064, 0.6563, 0.6962], ["O", 0.2922, 0.1636, 0.0288], ["O", 0.8322, 0.9058, 0.3439], ["O", 0.1497, 0.1169, 0.6602], ["O", 0.2683, 0.0382, 0.261], ["O", 0.5282, 0.3663, 0.5896], ["O", 0.0033, 0.2942, 0.7941], ["O", 0.5538, 0.9627, 0.3845], ["O", 0.2592, 0.6979, 0.9193], ["O", 0.6514, 0.2231, 0.053], ["Nb", 0.8752, 0.8358, 0.4933], ["Nb", 0.6189, 0.1755, 0.8708], ["O", 0.8289, 0.6794, 0.2465], ["O", 0.0734, 0.1789, 0.0089], ["O", 0.5747, 0.6242, 0.8696], ["O", 0.5923, 0.5969, 0.6365], ["Nb", 0.418, 0.6363, 0.8408], ["O", 0.7686, 0.1703, 0.8162], ["Nb", 0.4985, 0.9473, 0.8119], ["Nb", 0.0606, 0.9735, 0.6701], ["O", 0.3526, 0.0328, 0.8065], ["Nb", 0.7868, 0.2912, 0.1768], ["O", 0.0231, 0.9344, 0.5108], ["O", 0.8767, 0.5999, 0.0243], ["O", 0.4183, 0.3579, 0.1058], ["O", 0.5443, 0.5178, 0.3964], ["Nb", 0.3155, 0.7933, 0.5481], ["O", 0.6972, 0.97, 0.1635], ["O", 0.3656, 0.6875, 0.2264], ["O", 0.1561, 0.4817, 0.6575], ["Ti", 0.1477, 0.8104, 0.9427], ["O", 0.1366, 0.7257, 0.104]]}, "run_times": ["r²SCAN and HSE06 on the channel's crystal in our DFT code (8 atoms): 8 s on 16 vCPUs (Intel Xeon).", "melt, quench and vibrations of the glass with PET-MAD, 6 runs (99 atoms): 2,162 to 2,311 s each on 4 vCPUs (AMD EPYC).", "r²SCAN relaxation of the glass in our DFT code, 6 runs (99 atoms): 244 to 879 s each on 16 vCPUs (Intel Xeon).", "levels of the glass in our DFT code, once with HSE06 and twice with dielectric-dependent PBE0, 6 runs (99 atoms): 373 to 665 s each on 16 vCPUs (Intel Xeon).", "melt and quench of the insulator on the channel with PET-MAD, 10 runs (279 atoms): 1,101 to 1,541 s each on 16 vCPUs (AMD EPYC).", "r²SCAN relaxation of the stack in our DFT code, 10 runs (375 atoms): 203 to 591 s each on 16 vCPUs (Intel Xeon)."]}